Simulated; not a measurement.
{"formula": "K5OBrCl2", "space_group": "Immm", "property": "band gap", "method": {"name": "HSE06, without phonons or spin–orbit coupling, but for the values that name the coupling", "program": "dft", "known_error": "In our tests on 150 semiconductors to which it gave 1 to 4 eV, HSE06 missed the measured gap by 0.3 eV on average, and was up to about 1 eV too narrow in ionic ones."}, "structure": {"cell": {"a": 4.975, "b": 7.226, "c": 14.91}, "sites": [["K", "2a", 0, 0, 0], ["K", "8l", 0, 0.2607, 0.3747], ["O", "2b", 0, 0.5, 0.5], ["Br", "2d", 0.5, 0, 0.5], ["Cl", "4i", 0, 0, 0.2085]], "relaxed_in": "r²SCAN+rVV10", "starting_structure": "a calculated one from the Alexandria database"}, "values": {"band_gap_eV": 2.4, "gap_type": "direct", "valence_top_at": "Γ", "conduction_bottom_at": "Γ", "least_direct_gap_eV": 2.4, "band_gap_with_spin_orbit_eV": 2.4}, "ground_state": {"method": "r²SCAN+rVV10", "program": "dft", "energy_above_hull_meV_per_atom": 21, "band_gap_eV": 1.47, "magnetic_order": "none"}, "notes_on_the_results": {"notes": ["Spin–orbit coupling doesn't change the gap in r²SCAN on this structure, and so is taken not to change HSE06's."]}, "run_times": {"this_property": ["HSE06 single point (9 atoms, 72 k-points): 21 s on 16 vCPUs (Intel Xeon).", "r²SCAN single point, 2 runs (9 atoms): 7 s (48 k-points) and 11 s (135 k-points) on 4 vCPUs (Intel Xeon).", "r²SCAN single point with band energies, 2 runs (9 atoms, 48 k-points): 8 s (bands at 4 k-points) and 13 s (bands at 42 k-points) on 4 vCPUs (Intel Xeon).", "r²SCAN+SOC single point with band energies (9 atoms, 48 k-points, with a search for the band edges over many further k-points): 16 s on 16 vCPUs (Intel Xeon).", "Together these used 12 vCPU-minutes.", "Of these, the runs added for a study of the band edges with spin–orbit coupling (methods run: r²SCAN, r²SCAN+SOC) used 6.9 vCPU-minutes.", "A calculation may also rest on runs that weren't added for it."]}}